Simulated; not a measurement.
{"fragment": "Ni(iPr-amd)2", "formula": "NiC16H34N4", "covered_by": "Al*, 20 in the cell, or 12.2 a nm²", "abbreviations": {"iPr-amd": "N,N'-diisopropylacetamidinate, C8H17N2"}, "face": "NiAl(110)", "about": "Part of a network of reactions for the thermal atomic layer deposition of NiAl on itself. The slab was cut from the crystal at rev-vdW-DF2's lattice (a = 2.881 Å), and is 6.2 Å thick, with its lowest 50% of atoms held and Al and Ni outermost. In rev-vdW-DF2 it had the lowest surface energy of 8 endings of 5 low-index faces that aren't polar, each in its smallest cell, at chemical potentials midway between those of the film's equilibria with its two neighbouring solids. In rev-vdW-DF2's tests of this slab with Cl, CO and an adatom, a finer k-mesh than the energies' moved an energy of adsorption by up to 0.02 eV (1.2%), a wider cell (where the site was the same) by 0.01 eV (1.1%), and more held layers by 0.04 eV (2.9%), where the percentages are of those energies' mean size.", "method": "Plane-wave PAW DFT in our DFT code. rev-vdW-DF2 made the structures and vibrations, from starts that learned potentials proposed, and r²SCAN+rVV10, optB88-vdW and RPBE are single points on those structures. optB88-vdW is close kin to rev-vdW-DF2, so their agreement shows little. RPBE has no dispersion, so it binds large fragments too weakly, to the slab and to each other. A star marks what is adsorbed. Energies are electronic, with no zero-point energy unless they say so. PET-MAD ran with D3 dispersion. The slab is Al56Ni56, with its lowest 56 atoms held, in a cell of 1.64 nm² by 27.5 Å, with a dipole correction. Its k-mesh is 2×2 shifted for structures and 3×3 for energies, which are extrapolated from a Gaussian smearing of 0.2 eV. Each energy had a search for lower electronic states. rev-vdW-DF2's also tested for a magnet, and the other methods have spin only where it found one. In a bond or a structure the slab's atoms are marked (s) and the layer's (l), and z is from the slab's highest atom under the layer alone. Atoms count as bonded within 1.22 times the sum of their covalent radii plus 0.1 Å, and hollows of different stacking aren't told apart. Wavenumbers are with the slab held still, so by the reduced mass the stretch of a bond to one of its atoms is too low, by up to about half where that atom is much the lighter. The layer is held still too, so the stretch of a heavy atom's bond to one of its light atoms can be several times too low. The layer serves as the surface. Its atoms stay near their places in the lowest arrangement found in which all touch the slab, and none of the slab's moves by over about 1.8 Å. Each energy is taken against that layer alone. Whatever the equation names is added to the whole layer. Whether such a layer would form, or last at a process's temperature, isn't tested here.", "the_layer_alone_in_rev-vdW-DF2": {"copies_by_their_bonds": {"Al to 1 Al and 2 Ni": 10, "Al to 2 Al and 1 Ni": 6, "Al to 2 Al and 2 Ni": 4}, "contacts_of_bonding_length_between_copies": {"Al–Al": 47}}, "known_errors": ["Against 9 binding energies of H, O and small molecules on Ru, Rh and Ir, derived from measurements, the mean absolute error was 0.33 eV (29% of the mean size) in rev-vdW-DF2, 0.49 (43%) in r²SCAN+rVV10, 0.33 (29%) in optB88-vdW and 0.29 (25%) in RPBE. In rev-vdW-DF2, all of them were too strong. RPBE's error is mostly that of NH₃ and two alkanes, which it binds too weakly or not at all. In rev-vdW-DF2, 7 differences between them of over 0.2 eV (0.61 on average) were 25% off, and 100% had the right sign. So rev-vdW-DF2 missed our pass mark (0.2 eV and 25%, with differences under 50% off and 85% right in sign). Trends between faces are barely tested. No measured case had a halogen, a precursor or a large ligand, or was on Mo or a compound.", "In all 26 whole reactions that were checked against tabulated enthalpies (of metal halides, carbonyls and RuO₄), all four methods put the way from the gaseous precursor to the film too far uphill, by a mean 1.6 to 1.9 eV a molecule (47% to 57% of the mean size). Their spread doesn't show this error, and how it's shared among the steps is unknown.", "That check is of clean faces. Among spectators only two values were checked, water's binding among O on Ru and CO's barrier to burning among O on Rh (with 0.44 of a layer, against the measured 0.5), and the mean absolute error was 0.18 eV (20% of the mean size) in rev-vdW-DF2, 0.33 (37%) in r²SCAN+rVV10, 0.18 (21%) in optB88-vdW and 0.27 (30%) in RPBE. These are too few for a pass.", "A lower arrangement may exist. A fragment that is no step's reactant has seldom had such a start.", "Of 161 random states and tops on covered faces, a search twice as long from another seed found one lower by over 0.1 eV for 29 (18%), by 1.12 eV at most, and only a higher one for 25. It found one for 1 of the 2 that had none.", "In 14 random cases with no spin in the narrower cells, VASP's r²SCAN+rVV10 gave the saddles' heights over their two ends within 0.008 eV of this program's on average (1.0% of their mean size), and 0.04 eV at worst."], "search": "The learned potential PET-MAD relaxed 112 starts, and then 96 changes to the lowest. The starts brought the free molecule down onto the layer, so a lower form may lie behind a barrier. Another learned potential relaxed the lowest again, with more starts. DFT relaxed 5 of the proposed structures. The given state is from one that was taken from the path of a step.", "reaction": "Ni(iPr-amd)2(g) → Ni(iPr-amd)2*", "its_energy_eV": {"covered": {"rev-vdW-DF2": -3.48, "r²SCAN+rVV10": -3.44, "optB88-vdW": -3.86, "RPBE": -0.65, "range": "3.21 eV, 112% of their mean size (0.42 eV without RPBE)", "signs": "agree"}, "clean": {"rev-vdW-DF2": -2.07, "r²SCAN+rVV10": -2.23, "optB88-vdW": -2.36, "RPBE": 1.0}}, "rise_from_the_clean_face_eV": {"rev-vdW-DF2": -1.41, "r²SCAN+rVV10": -1.21, "optB88-vdW": -1.5, "RPBE": -1.64, "range": "0.43 eV, 30% of their mean size (0.29 eV without RPBE)", "signs": "agree"}, "in_rev-vdW-DF2": {"bonded": "Ni to 4 Al; N to 1 Al (×2)", "bonded_on_the_clean_face": "Ni to 2 Al and 2 Ni; N to 1 Al (×2)", "bonds_to_the_slab_Å": {"Ni1–Al(l)": [2.35, 2.35, 2.43, 2.69], "N7–Al(l)": [1.95], "N34–Al(l)": [1.9]}, "own_bonds_Å": {"C2–C6": 1.52, "C6–N7": 1.37, "N7–C8": 1.49, "C8–C10": 1.54, "C8–C14": 1.52, "Ni1–N18": 2.03, "C6–N18": 1.33, "N18–C19": 1.48, "C19–C21": 1.54, "C19–C25": 1.52, "C29–C33": 1.51, "C33–N34": 1.35, "N34–C35": 1.48, "C35–C37": 1.53, "C35–C41": 1.53, "Ni1–N45": 2.08, "C33–N45": 1.33, "N45–C46": 1.49, "C46–C48": 1.54, "C46–C52": 1.54}, "bader_charge_e": -2.69, "bader_charges_e": {"Ni1": -1.06, "C2": 0.01, "C6": 0.97, "N7": -1.34, "C8": 0.33, "C10": 0.02, "C14": -0.01, "N18": -1.12, "C19": 0.34, "C21": 0.02, "C25": 0.01, "C29": 0.02, "C33": 1.0, "N34": -1.37, "C35": 0.35, "C37": 0.01, "C41": 0.02, "N45": -1.11, "C46": 0.33, "C48": 0.02, "C52": 0.0}, "work_function_eV": {"the_layer_alone": 4.48, "with_it": 3.28}, "structure_Å": "Ni1 0.00 0.00 3.83; C2 0.86 -4.01 5.37; H3 -0.07 -4.47 5.00; H4 1.68 -4.66 5.03; H5 0.82 -4.01 6.46; C6 0.97 -2.63 4.75; N7 2.08 -2.32 4.01; C8 3.37 -2.86 4.49; H9 3.54 -3.89 4.08; C10 3.50 -2.92 6.02; H11 3.03 -3.80 6.48; H12 4.56 -2.94 6.30; H13 3.05 -2.02 6.47; C14 4.51 -1.99 3.98; H15 5.48 -2.40 4.30; H16 4.42 -0.96 4.38; H17 4.52 -1.94 2.88; N18 -0.03 -1.77 4.84; C19 -1.10 -2.06 5.83; H20 -1.28 -3.14 5.87; C21 -0.58 -1.60 7.21; H22 -1.36 -1.73 7.98; H23 -0.29 -0.54 7.16; H24 0.30 -2.18 7.51; C25 -2.43 -1.41 5.46; H26 -3.11 -1.43 6.32; H27 -2.30 -0.36 5.14; H28 -2.91 -1.94 4.63; C29 1.30 2.64 7.14; H30 1.48 3.70 6.91; H31 2.13 2.30 7.76; H32 0.38 2.56 7.73; C33 1.22 1.83 5.87; N34 2.34 1.55 5.18; C35 3.73 1.82 5.60; H36 4.32 1.50 4.71; C37 4.07 3.30 5.79; H38 5.16 3.43 5.73; H39 3.75 3.69 6.77; H40 3.62 3.91 5.00; C41 4.22 0.95 6.76; H42 3.97 -0.11 6.59; H43 3.79 1.25 7.73; H44 5.31 1.03 6.84; N45 0.07 1.41 5.35; C46 -1.21 2.13 5.63; H47 -1.85 1.82 4.79; C48 -1.97 1.75 6.91; H49 -2.97 2.19 6.87; H50 -1.48 2.13 7.83; H51 -2.08 0.66 7.02; C52 -1.10 3.66 5.55; H53 -2.09 4.09 5.30; H54 -0.39 3.97 4.76; H55 -0.77 4.12 6.49; Al(l) -0.89 -1.47 2.24; Al(l) 1.76 -1.38 2.33; Al(l) -0.67 1.36 1.93; Al(l) 1.92 1.26 3.34"}, "notes": ["Ni(iPr-amd)2* is bound differently on the clean face (Ni to 2 Al and 2 Ni; N to 1 Al (×2)), so the two faces' values are of unlike states."], "doubts": ["Some of these results are doubtful; see the notes after them."], "notes_on_the_results": {"doubts": ["Ni(iPr-amd)2* moves an atom of the slab or the layer by 1.48 Å, so it doesn't simply lie on the face as that was cut."]}, "run_times": ["a search for a fragment's layers with the learned potential PET-MAD (146 atoms): 3,855 s on 16 vCPUs (AMD EPYC).", "anneals by molecular dynamics, and relaxations with a learned potential, and not DFT (132 atoms): 59 s on one shared H100.", "relaxations with a learned potential, and not DFT, 2 runs (132 to 187 atoms): 1 to 75 s each on one shared H100.", "rev-vdW-DF2 relaxation of a slab in our DFT code, 10 runs (132 to 187 atoms): 71 to 1,738 s each on 16 vCPUs (AMD EPYC, Intel Xeon).", "rev-vdW-DF2 single point on a slab in our DFT code, with a search for lower electronic states, 4 runs (132 to 187 atoms): 49 to 637 s each on 16 vCPUs (AMD EPYC).", "a search for a fragment's poses with the learned potential PET-MAD (187 atoms): 2,725 s on 16 vCPUs (Intel Xeon).", "r²SCAN+rVV10 single point on a slab in our DFT code, with a search for lower electronic states, 2 runs (132 to 187 atoms): 338 to 943 s each on 16 vCPUs (AMD EPYC, Intel Xeon).", "optB88-vdW single point on a slab in our DFT code, with a search for lower electronic states, 2 runs (132 to 187 atoms): 125 to 141 s each on 16 vCPUs (AMD EPYC, Intel Xeon).", "RPBE single point on a slab in our DFT code, with a search for lower electronic states, 2 runs (132 to 187 atoms): 116 to 125 s each on 16 vCPUs (AMD EPYC, Intel Xeon).", "rev-vdW-DF2 force constants of an adsorbate by finite differences in our DFT code, 10 runs (187 atoms): 1,272 to 2,684 s each on 16 vCPUs (AMD EPYC, Intel Xeon)."]}